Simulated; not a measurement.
{"formula": "EuAu", "space_group": "Pnma", "property": "Mössbauer parameters", "of": {"nucleus": "151Eu"}, "method": {"name": "r²SCAN", "program": "dft", "known_error": "In our tests its isomer shifts missed 26 measured ones by 1.3 mm/s on average, of a range of 14."}, "notes": ["The parameters are for atoms at rest. Velocities are for the γ ray of 21.54 keV. The coupling is eQVzz, for the ground level's tabulated quadrupole moment Q of +903 mb (Stone, IAEA, INDC(NDS)-0833, 2021).", "The isomer shift is against EuF₃, from the density at the nucleus by a straight line that is fitted to the measured shifts of 26 sites. It spreads the shifts of Eu(II) about half as widely again as they are measured. For Eu(III) it has held only in oxides and a fluoride. Beside Cl and Br, r²SCAN left that ion partly divalent, and its shift 4 mm/s too low. We haven't compared this nucleus's calculated couplings with measured ones.", "Spin–orbit coupling is left out, which can move the gradients at and beside Eu and Au. In our tests it moved some heavy elements' by next to nothing, and Bi's in Bi₂Se₃ by over half.", "The gradients are those of the magnetic state, whose order, uneven filling of the orbitals or slight distortion can give a site a gradient or an asymmetry that the structure's symmetry forbids.", "In a metal, Eu that is really trivalent or of intermediate valence can come out too nearly divalent, with a shift that is several mm/s too low.", "The remaining notes are on the crystal's structure and ground state.", "r²SCAN puts Eu's filled 4f levels too high, which narrows the gap of a compound of divalent Eu or closes it, and its volume can be 5% too small.", "r²SCAN can choose the wrong magnetic order in a metal."], "caution": "The crystal's structure or ground state is in some doubt; see the notes after the results.", "values": {"sites": {"Eu": {"isomer_shift_mm_per_s": -6.8, "quadrupole_coupling_mm_per_s": 7.91, "Vzz_1e21_V_per_m2": 6.29, "asymmetry": 0.8, "Vzz_axis": "at 20° to its shortest bond (to Au)"}}}, "structure": {"cell": {"a": 7.697, "b": 4.707, "c": 5.986}, "sites": [["Eu", "4c", 0.1826, 0.25, 0.1392], ["Au", "4c", 0.0402, 0.25, 0.6433]], "relaxed_in": "r²SCAN", "starting_structure": "a calculated one from the Materials Project"}, "ground_state": {"method": "r²SCAN", "program": "dft", "energy_above_hull_meV_per_atom": 0, "magnetic_order": "ferromagnetic"}, "notes_on_the_results": {"notes": ["No hyperfine field is given, since in our tests at Eu and Gd its contact part was 3 to 8 times the whole measured field.", "The remaining notes are on the crystal's structure and ground state.", "Spin–orbit coupling takes the ground state's density of states at the Fermi level from 0.70 to 1.00 per eV per atom. So large a change may come from a sharp peak, and is then unreliable."]}, "run_times": {"this_property": ["r²SCAN single point with electric field gradients, 2 runs (8 atoms, spin-polarised): 81 s (840 k-points) and 2.4 min (1,820 k-points) on 16 vCPUs (AMD EPYC)."]}}